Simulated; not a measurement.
{"material": "amorphous Be₀.₈In₀.₂O₁.₁ on GaN", "family": "amorphous insulators on GaN and silicon carbide", "design": {"channel": "GaN", "host": "Be", "guest": "In", "share": 0.2, "nitrogen": 0}, "what": "one cell of amorphous Be₀.₈In₀.₂O₁.₁", "formula": "Be56In14O77", "method": "Quenched from the melt with the learned potential PET-MAD, which also gave the vibrations, and relaxed with its cell in r²SCAN (our DFT code). The gap with vibrations is from one snapshot, so its difference from the gap at rest is noisy. A gap is at Γ. It passes over one filled level for every 20 anions, and up to as many empty ones that are spread over fewer than ten atoms. The optical permittivity is from r²SCAN in VASP.", "check_against_measurements": {"summary": "Barriers for holes were compared with 18 photoemission values from three groups, mostly of simple oxides on GaN. A change of insulator within one group's values was 0.63 eV off, against 1.03 eV for predicting no change, but among the metal oxides alone it was hardly better than predicting no change. Barriers for electrons failed the same check (1.6 eV off, no better than no change), and oxynitrides, the interface's own dipole and the other properties are unchecked.", "properties": {"barrier for holes": {"bar": "missed, with an error in a change of 0.63 eV, where 0.5 was allowed and predicting no change gives 1.03", "least_change_taken_as_resolved": "0.65 eV"}}, "failed": {"barrier for electrons": "an error in a change of 1.63 eV, against a bar of 0.50 and 1.60 for predicting no change"}}, "known_limit": "Against 12 measured cases on GaN and SiC, ten of this method's conduction edges were within about 0.8 eV, as often high as low. MgO's was about 3 eV too low, and that of an oxide of Al and Ti 1.5 eV too high. So a change in the barrier for electrons between insulators was no better than predicting none.", "caveats": ["By our own rule, a cell is partly crystallised if its cations' strongest Bragg peak is over half a perfect crystal's. Glassy ones have 0.15 to 0.4 of it, and some lie between.", "The hybrid's gaps of these glasses can miss those of real films by about 2 eV either way. Silica's is 9.9 eV against a measured 8.9 (Afanas'ev and Stesmans, 2000), and MgO's barriers on GaN are 2.3 eV for holes and 0.1 for electrons, against a measured 1.2 and 2.8 (Supardan and colleagues, 2019)."], "quench_ps": 15.3, "partly_crystallised": false, "density_g_cm3": 3.78, "optical_permittivity_zz": 3.136, "gap_ev": {"r2scan": 2.878, "hse06": 3.98, "dielectric_dependent_pbe0": 5.405, "dielectric_dependent_pbe0_with_vibrations": 5.092}, "cations": {"Be": {"anions_around": 3.661, "median_bond_angstrom": 1.62}, "In": {"anions_around": 5.286, "median_bond_angstrom": 2.156}}, "largest_force_left_ev_angstrom": 0.042, "structure_from_learned_potential": {"lattice_angstrom": [[11.382, 0.0, 0.0], [0.0, 11.382, 0.0], [0.0, 0.0, 11.382]], "sites_fractional": [["O", 0.7362, 0.253, 0.8925], ["O", 0.1365, 0.5032, 0.7754], ["Be", 0.8503, 0.1717, 0.8776], ["O", 0.8062, 0.2901, 0.5094], ["O", 0.249, 0.7843, 0.294], ["O", 0.3128, 0.9821, 0.1919], ["Be", 0.9655, 0.9905, 0.4715], ["Be", 0.6068, 0.0827, 0.546], ["Be", 0.9235, 0.4234, 0.3177], ["Be", 0.2407, 0.4043, 0.7486], ["Be", 0.9301, 0.6419, 0.2198], ["O", 0.7003, 0.4225, 0.7601], ["O", 0.0763, 0.2167, 0.5883], ["O", 0.4475, 0.2759, 0.1748], ["In", 0.4491, 0.1213, 0.0789], ["Be", 0.7152, 0.9801, 0.9488], ["O", 0.0911, 0.8813, 0.0395], ["O", 0.3835, 0.57, 0.2606], ["Be", 0.5645, 0.3335, 0.2141], ["Be", 0.2571, 0.524, 0.2284], ["O", 0.6622, 0.8824, 0.8559], ["O", 0.0221, 0.5972, 0.9553], ["O", 0.4342, 0.8079, 0.8378], ["Be", 0.682, 0.7261, 0.8862], ["Be", 0.5811, 0.8538, 0.0684], ["O", 0.839, 0.7933, 0.6562], ["O", 0.4682, 0.9438, 0.0205], ["O", 0.4774, 0.0234, 0.7783], ["O", 0.4711, 0.4026, 0.4067], ["Be", 0.5157, 0.6195, 0.5638], ["Be", 0.747, 0.2499, 0.2358], ["O", 0.7, 0.0949, 0.4402], ["Be", 0.3968, 0.9741, 0.6852], ["O", 0.6723, 0.3063, 0.1149], ["O", 0.052, 0.4209, 0.0808], ["O", 0.4817, 0.0836, 0.4526], ["Be", 0.094, 0.6337, 0.8396], ["O", 0.4034, 0.6053, 0.9722], ["O", 0.3739, 0.6282, 0.601], ["In", 0.5022, 0.6362, 0.1368], ["O", 0.7475, 0.7183, 0.441], ["Be", 0.6806, 0.2256, 0.0109], ["In", 0.3171, 0.6768, 0.4262], ["O", 0.7421, 0.9011, 0.3042], ["Be", 0.632, 0.5404, 0.7267], ["In", 0.0141, 0.4072, 0.8962], ["O", 0.6025, 0.7283, 0.5919], ["O", 0.2897, 0.4034, 0.6026], ["In", 0.3025, 0.757, 0.7105], ["O", 0.2619, 0.9595, 0.6783], ["O", 0.0449, 0.1291, 0.1859], ["Be", 0.4456, 0.9356, 0.467], ["Be", 0.1959, 0.0024, 0.7877], ["Be", 0.0356, 0.5359, 0.6816], ["O", 0.5456, 0.8601, 0.4131], ["Be", 0.8763, 0.6128, 0.9738], ["O", 0.5718, 0.0412, 0.2402], ["O", 0.5121, 0.8201, 0.1918], ["Be", 0.3705, 0.8862, 0.9392], ["Be", 0.0575, 0.5298, 0.3966], ["O", 0.9369, 0.5554, 0.3223], ["O", 0.5443, 0.4934, 0.6198], ["O", 0.2523, 0.3809, 0.2421], ["O", 0.1749, 0.5795, 0.3395], ["O", 0.7078, 0.9203, 0.0821], ["In", 0.0919, 0.2978, 0.2028], ["O", 0.188, 0.784, 0.556], ["Be", 0.2088, 0.9265, 0.5444], ["Be", 0.5865, 0.9039, 0.2889], ["O", 0.3158, 0.3977, 0.01], ["Be", 0.8087, 0.4759, 0.7029], ["Be", 0.3919, 0.8799, 0.1294], ["In", 0.7637, 0.4678, 0.1335], ["Be", 0.7993, 0.9003, 0.1793], ["In", 0.1685, 0.0403, 0.0803], ["O", 0.2007, 0.7203, 0.8719], ["O", 0.4375, 0.883, 0.5966], ["Be", 0.3705, 0.4801, 0.9217], ["O", 0.4274, 0.2221, 0.9179], ["O", 0.0379, 0.5482, 0.537], ["In", 0.5424, 0.1963, 0.79], ["Be", 0.5711, 0.8592, 0.585], ["Be", 0.28, 0.9119, 0.3034], ["O", 0.205, 0.6059, 0.1168], ["Be", 0.2929, 0.2769, 0.9396], ["Be", 0.7753, 0.0397, 0.3386], ["Be", 0.1585, 0.6935, 0.238], ["O", 0.8487, 0.3464, 0.2442], ["Be", 0.3956, 0.4843, 0.6559], ["O", 0.8944, 0.065, 0.597], ["Be", 0.0901, 0.1969, 0.8173], ["O", 0.6417, 0.9693, 0.6153], ["Be", 0.6077, 0.7335, 0.4407], ["In", 0.0044, 0.7376, 0.5589], ["Be", 0.586, 0.1289, 0.3513], ["Be", 0.8129, 0.8231, 0.3964], ["Be", 0.2837, 0.6697, 0.0106], ["O", 0.8431, 0.6285, 0.1161], ["O", 0.6298, 0.2637, 0.3221], ["O", 0.3063, 0.9581, 0.4306], ["Be", 0.5344, 0.9088, 0.8237], ["O", 0.0023, 0.6647, 0.7332], ["Be", 0.3493, 0.0907, 0.4269], ["O", 0.3666, 0.4589, 0.7896], ["O", 0.5942, 0.635, 0.8161], ["O", 0.7841, 0.1139, 0.2101], ["O", 0.818, 0.0416, 0.8748], ["O", 0.5913, 0.2042, 0.6205], ["O", 0.5159, 0.6293, 0.4206], ["Be", 0.3302, 0.3286, 0.1293], ["Be", 0.4981, 0.6856, 0.8964], ["Be", 0.8597, 0.6895, 0.7517], ["O", 0.9361, 0.8578, 0.4436], ["Be", 0.0934, 0.5484, 0.0622], ["Be", 0.1452, 0.1439, 0.4999], ["In", 0.7913, 0.9572, 0.7149], ["O", 0.5916, 0.7302, 0.0043], ["Be", 0.0288, 0.0916, 0.6383], ["In", 0.9704, 0.3526, 0.549], ["O", 0.1944, 0.2864, 0.8326], ["O", 0.0995, 0.0142, 0.5217], ["O", 0.9705, 0.2321, 0.8739], ["Be", 0.1909, 0.8365, 0.9603], ["O", 0.255, 0.1993, 0.0628], ["Be", 0.0126, 0.8441, 0.14], ["O", 0.042, 0.3767, 0.3759], ["O", 0.03, 0.7293, 0.2078], ["O", 0.8291, 0.463, 0.9548], ["O", 0.2496, 0.9581, 0.9058], ["O", 0.7761, 0.5945, 0.6593], ["O", 0.2527, 0.1816, 0.4282], ["Be", 0.7514, 0.3865, 0.8748], ["O", 0.908, 0.0772, 0.379], ["O", 0.0855, 0.0719, 0.7651], ["Be", 0.9292, 0.0674, 0.2318], ["O", 0.8162, 0.6949, 0.8817], ["In", 0.6191, 0.3457, 0.5063], ["In", 0.2988, 0.3576, 0.4294], ["O", 0.3122, 0.8002, 0.0419], ["O", 0.9257, 0.9357, 0.1812], ["O", 0.634, 0.1026, 0.0159], ["O", 0.5915, 0.4918, 0.2192], ["O", 0.9363, 0.4329, 0.7116], ["Be", 0.674, 0.0518, 0.1417], ["Be", 0.8236, 0.147, 0.4908], ["Be", 0.7424, 0.7054, 0.583], ["Be", 0.4959, 0.5184, 0.3351]]}, "structure_after_r2scan": {"lattice_angstrom": [[11.33, -0.012, -0.047], [-0.012, 11.563, -0.062], [-0.047, -0.062, 11.214]], "sites_fractional": [["O", 0.7283, 0.2524, 0.8883], ["O", 0.1382, 0.5067, 0.774], ["Be", 0.8458, 0.1732, 0.8724], ["O", 0.8057, 0.2854, 0.5159], ["O", 0.2492, 0.7861, 0.2917], ["O", 0.3129, 0.9829, 0.1897], ["Be", 0.9648, 0.9911, 0.4739], ["Be", 0.605, 0.0823, 0.5487], ["Be", 0.9359, 0.4187, 0.3092], ["Be", 0.241, 0.4087, 0.748], ["Be", 0.9287, 0.6401, 0.2195], ["O", 0.7038, 0.4228, 0.7527], ["O", 0.0757, 0.2159, 0.5914], ["O", 0.4476, 0.2709, 0.1786], ["In", 0.444, 0.1168, 0.0818], ["Be", 0.7155, 0.9798, 0.9478], ["O", 0.0893, 0.8775, 0.0401], ["O", 0.3856, 0.5707, 0.2586], ["Be", 0.5659, 0.3291, 0.2173], ["Be", 0.2578, 0.5271, 0.2274], ["O", 0.6639, 0.8807, 0.8552], ["O", 0.0196, 0.595, 0.9551], ["O", 0.4343, 0.8051, 0.8377], ["Be", 0.6827, 0.724, 0.8872], ["Be", 0.5808, 0.8549, 0.0682], ["O", 0.8397, 0.7931, 0.6569], ["O", 0.4687, 0.9415, 0.02], ["O", 0.4785, 0.0185, 0.7806], ["O", 0.4718, 0.4035, 0.4079], ["Be", 0.5158, 0.6209, 0.5645], ["Be", 0.7487, 0.2485, 0.2385], ["O", 0.6992, 0.0948, 0.4427], ["Be", 0.3958, 0.9719, 0.6858], ["O", 0.6716, 0.3044, 0.1161], ["O", 0.0536, 0.4207, 0.0795], ["O", 0.4806, 0.0822, 0.4539], ["Be", 0.0936, 0.6334, 0.8401], ["O", 0.4044, 0.6059, 0.9742], ["O", 0.3732, 0.6286, 0.6006], ["In", 0.508, 0.6379, 0.1402], ["O", 0.7477, 0.7204, 0.4381], ["Be", 0.6781, 0.2243, 0.0109], ["In", 0.3199, 0.6792, 0.4236], ["O", 0.741, 0.9039, 0.3056], ["Be", 0.6334, 0.5402, 0.726], ["In", 0.0141, 0.4081, 0.8916], ["O", 0.6027, 0.7307, 0.5926], ["O", 0.29, 0.4043, 0.6032], ["In", 0.3, 0.7567, 0.7095], ["O", 0.2613, 0.9631, 0.6785], ["O", 0.0441, 0.1278, 0.1867], ["Be", 0.4435, 0.9369, 0.4671], ["Be", 0.1968, 0.0036, 0.7899], ["Be", 0.0378, 0.5392, 0.6774], ["O", 0.5449, 0.8606, 0.4146], ["Be", 0.8746, 0.6106, 0.9743], ["O", 0.5699, 0.0417, 0.2403], ["O", 0.5132, 0.8216, 0.1929], ["Be", 0.3698, 0.8828, 0.9395], ["Be", 0.0617, 0.5306, 0.3953], ["O", 0.9427, 0.5491, 0.3157], ["O", 0.5437, 0.4963, 0.6197], ["O", 0.2572, 0.3863, 0.241], ["O", 0.1772, 0.583, 0.338], ["O", 0.7069, 0.9233, 0.0816], ["In", 0.1069, 0.2903, 0.1872], ["O", 0.1877, 0.7887, 0.5552], ["Be", 0.2075, 0.9293, 0.5446], ["Be", 0.5865, 0.9057, 0.2901], ["O", 0.3246, 0.396, 0.012], ["Be", 0.8111, 0.4789, 0.6968], ["Be", 0.3926, 0.8789, 0.1302], ["In", 0.7644, 0.4642, 0.1354], ["Be", 0.7991, 0.9034, 0.1798], ["In", 0.1628, 0.0371, 0.0764], ["O", 0.2002, 0.7192, 0.8731], ["O", 0.4353, 0.8812, 0.5961], ["Be", 0.3731, 0.4815, 0.9239], ["O", 0.416, 0.2105, 0.9186], ["O", 0.0415, 0.5549, 0.5339], ["In", 0.5412, 0.188, 0.7964], ["Be", 0.5701, 0.8598, 0.582], ["Be", 0.2772, 0.9129, 0.3017], ["O", 0.2043, 0.6063, 0.115], ["Be", 0.2896, 0.2765, 0.9418], ["Be", 0.7754, 0.041, 0.3406], ["Be", 0.1575, 0.6943, 0.237], ["O", 0.85, 0.3432, 0.2459], ["Be", 0.3964, 0.4858, 0.6568], ["O", 0.8942, 0.064, 0.601], ["Be", 0.0882, 0.2009, 0.816], ["O", 0.6412, 0.9689, 0.6148], ["Be", 0.6075, 0.7342, 0.4401], ["In", 0.0053, 0.7384, 0.5569], ["Be", 0.5861, 0.1291, 0.3532], ["Be", 0.8122, 0.8257, 0.3969], ["Be", 0.2843, 0.6702, 0.0108], ["O", 0.8391, 0.6249, 0.1164], ["O", 0.6305, 0.2615, 0.3256], ["O", 0.3039, 0.961, 0.4295], ["Be", 0.5347, 0.9055, 0.825], ["O", 0.0027, 0.6656, 0.7327], ["Be", 0.3478, 0.0915, 0.426], ["O", 0.3688, 0.4599, 0.7914], ["O", 0.5948, 0.6326, 0.8174], ["O", 0.7829, 0.1136, 0.2107], ["O", 0.816, 0.0443, 0.8757], ["O", 0.5877, 0.2025, 0.6243], ["O", 0.5175, 0.6303, 0.4195], ["Be", 0.3423, 0.341, 0.1349], ["Be", 0.498, 0.6844, 0.8968], ["Be", 0.8612, 0.6899, 0.7515], ["O", 0.9357, 0.8605, 0.4451], ["Be", 0.092, 0.5472, 0.0621], ["Be", 0.1448, 0.145, 0.5003], ["In", 0.7916, 0.9547, 0.7151], ["O", 0.5927, 0.7319, 0.0055], ["Be", 0.0289, 0.0925, 0.6412], ["In", 0.9723, 0.3502, 0.5442], ["O", 0.1893, 0.2937, 0.8344], ["O", 0.099, 0.017, 0.5226], ["O", 0.9645, 0.2362, 0.8657], ["Be", 0.1901, 0.8334, 0.9619], ["O", 0.24, 0.1999, 0.0613], ["Be", 0.0111, 0.843, 0.1421], ["O", 0.0519, 0.3769, 0.3755], ["O", 0.0274, 0.7291, 0.2089], ["O", 0.8269, 0.4595, 0.9533], ["O", 0.2489, 0.9544, 0.9077], ["O", 0.7764, 0.5964, 0.6567], ["O", 0.2524, 0.1828, 0.4275], ["Be", 0.7507, 0.3839, 0.8699], ["O", 0.908, 0.077, 0.3813], ["O", 0.0872, 0.0746, 0.7703], ["Be", 0.93, 0.0681, 0.2338], ["O", 0.8163, 0.6933, 0.8822], ["In", 0.6187, 0.3438, 0.5128], ["In", 0.2973, 0.358, 0.4287], ["O", 0.3125, 0.7992, 0.0434], ["O", 0.9263, 0.9366, 0.182], ["O", 0.6301, 0.1033, 0.0147], ["O", 0.5923, 0.4898, 0.2195], ["O", 0.9389, 0.4374, 0.7046], ["Be", 0.6721, 0.0528, 0.1414], ["Be", 0.8227, 0.1465, 0.4967], ["Be", 0.7429, 0.7069, 0.5827], ["Be", 0.4969, 0.5168, 0.3358]]}, "run_times": ["r²SCAN and HSE06 on the channel's crystal in our DFT code (4 atoms): 11 s on 16 vCPUs (Intel Xeon).", "melt, quench and vibrations of the glass with PET-MAD, 6 runs (147 atoms): 3,215 to 3,919 s each on 4 vCPUs (AMD EPYC).", "r²SCAN relaxation of the glass in our DFT code, 6 runs (147 atoms): 202 to 343 s each on 16 vCPUs (Intel Xeon).", "levels of the glass in our DFT code, once with HSE06 and twice with dielectric-dependent PBE0, 6 runs (147 atoms): 255 to 648 s each on 16 vCPUs (Intel Xeon).", "melt and quench of the insulator on the channel with PET-MAD, 10 runs (324 atoms): 905 to 3,066 s each on 16 vCPUs (AMD EPYC, Intel Xeon).", "r²SCAN relaxation of the stack in our DFT code, 10 runs (414 atoms): 380 to 830 s each on 16 vCPUs (Intel Xeon)."]}